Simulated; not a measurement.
{"material": "amorphous Sc₀.₉Al₀.₁O₁.₅ on Ge", "family": "amorphous insulators on silicon, germanium and other cubic channels", "design": {"channel": "Ge", "host": "Sc", "guest": "Al", "share": 0.1, "nitrogen": 0}, "what": "one cell of amorphous Sc₀.₉Al₀.₁O₁.₅", "formula": "Al4Sc38O63", "method": "Quenched from the melt with the learned potential PET-MAD, which also gave the vibrations, and relaxed with its cell in r²SCAN (our DFT code). The gap with vibrations is from one snapshot, so its difference from the gap at rest is noisy. A gap is at Γ. It passes over one filled level for every 20 anions, and up to as many empty ones that are spread over fewer than ten atoms. Our DFT code is version 0.2.0, and VASP is version 6.6.1, in our patched build r10. PET-MAD gives forces in two ways, as the gradient of its energy and by a quicker direct prediction, which needn't agree with it. This cell was quenched with the gradient, and the glasses in the method's own check against measurements with the direct forces. The optical permittivity is from r²SCAN in VASP.", "check_against_measurements": {"summary": "This method failed its check, against internal photoemission from one group on 12 channels and photoemission from seven groups on silicon. Between channels, a change in the insulator's conduction edge over the channel's valence edge was 0.68 eV off (root mean square), where 0.5 was allowed and predicting no change gives 0.70. A change of insulator was 0.69 eV off for electrons, against 0.64, and 0.87 for holes, against 0.92. Without silica, both were about twice as far off as predicting no change. Against internal photoemission, the conduction edges of insulators other than silica lay 0.5 eV too low on silicon, on average, and 0.5 eV too high on germanium. Barriers for holes were 0.7 eV too high on average, and Al₂O₃'s and HfO₂'s on silicon 0.9 to 2.3 eV too high. Nine of the alloy channels weren't compared, SiGe among them. The channel's gap, which the barrier for electrons subtracts, is unchecked, as are the density, the permittivity and the bonds.", "properties": {}}, "caveats": ["By our own rule, a cell is partly crystallised if its cations' strongest Bragg peak is over half a perfect crystal's. Glassy ones have 0.15 to 0.4 of it, and some lie between.", "The hybrid's gaps of these glasses can miss those of real films by about 2 eV either way. Silica's is 9.9 eV against a measured 8.9 (Afanas'ev and Stesmans, 2000)."], "quench_ps": 13.8, "partly_crystallised": false, "density_g_cm3": 3.604, "optical_permittivity_zz": 4.071, "gap_ev": {"r2scan": 4.458, "hse06": 5.615, "dielectric_dependent_pbe0": 6.325, "dielectric_dependent_pbe0_with_vibrations": 5.959}, "cations": {"Al": {"anions_around": 4.75, "median_bond_angstrom": 1.802}, "Sc": {"anions_around": 5.816, "median_bond_angstrom": 2.095}}, "largest_force_left_ev_angstrom": 0.032, "structure_from_learned_potential": {"lattice_angstrom": [[10.947, 0.0, 0.0], [0.0, 10.947, 0.0], [0.0, 0.0, 10.947]], "sites_fractional": [["Sc", 0.1164, 0.1474, 0.3137], ["O", 0.6519, 0.5664, 0.119], ["O", 0.9899, 0.7258, 0.5786], ["Sc", 0.727, 0.4215, 0.4887], ["Sc", 0.8074, 0.6533, 0.1377], ["O", 0.7355, 0.3558, 0.3002], ["O", 0.9019, 0.48, 0.4476], ["Sc", 0.2441, 0.5136, 0.2168], ["O", 0.7608, 0.8446, 0.4917], ["O", 0.0876, 0.0842, 0.936], ["O", 0.781, 0.8523, 0.106], ["O", 0.36, 0.0653, 0.5086], ["O", 0.2223, 0.4003, 0.0565], ["O", 0.5578, 0.6643, 0.7858], ["Sc", 0.4524, 0.9901, 0.338], ["Al", 0.6195, 0.3616, 0.8172], ["Sc", 0.7297, 0.6247, 0.7436], ["O", 0.0193, 0.2415, 0.6419], ["Sc", 0.4123, 0.4968, 0.4811], ["Sc", 0.9153, 0.1417, 0.5044], ["O", 0.0869, 0.447, 0.2822], ["Sc", 0.1154, 0.8062, 0.2625], ["Sc", 0.6138, 0.714, 0.4481], ["Sc", 0.1667, 0.9227, 0.8345], ["O", 0.2958, 0.1492, 0.7484], ["O", 0.5333, 0.1608, 0.3538], ["O", 0.7479, 0.2453, 0.8318], ["Sc", 0.5931, 0.4372, 0.2267], ["O", 0.9872, 0.3119, 0.8818], ["O", 0.2833, 0.5739, 0.3856], ["O", 0.179, 0.7788, 0.6953], ["O", 0.0799, 0.0461, 0.4659], ["Sc", 0.7003, 0.1706, 0.995], ["Sc", 0.3805, 0.3117, 0.7333], ["O", 0.4018, 0.3784, 0.2574], ["Sc", 0.1491, 0.2605, 0.9635], ["O", 0.7264, 0.6999, 0.3121], ["O", 0.8548, 0.0474, 0.3529], ["O", 0.2208, 0.3734, 0.8056], ["Sc", 0.1913, 0.1432, 0.5947], ["Al", 0.7467, 0.9217, 0.6324], ["O", 0.6301, 0.9668, 0.2698], ["Al", 0.4584, 0.966, 0.5901], ["Sc", 0.1978, 0.6486, 0.5322], ["Sc", 0.9263, 0.3487, 0.2154], ["Sc", 0.0825, 0.8845, 0.5625], ["O", 0.9463, 0.7552, 0.2944], ["Sc", 0.552, 0.5841, 0.9629], ["O", 0.837, 0.0567, 0.6597], ["O", 0.5727, 0.5211, 0.403], ["Sc", 0.3963, 0.7348, 0.7439], ["Sc", 0.0127, 0.6902, 0.7703], ["Sc", 0.2553, 0.5192, 0.9189], ["Sc", 0.9506, 0.1367, 0.7986], ["O", 0.3959, 0.5516, 0.0707], ["O", 0.7231, 0.6131, 0.5589], ["O", 0.3958, 0.3329, 0.5534], ["O", 0.78, 0.8143, 0.7486], ["O", 0.4009, 0.9198, 0.732], ["O", 0.3306, 0.1784, 0.0038], ["O", 0.3044, 0.9307, 0.9594], ["O", 0.307, 0.6905, 0.89], ["O", 0.5868, 0.3045, 0.079], ["O", 0.8485, 0.0438, 0.9357], ["O", 0.5747, 0.0365, 0.9809], ["O", 0.5284, 0.7609, 0.016], ["O", 0.4624, 0.4199, 0.8754], ["O", 0.9005, 0.5329, 0.7356], ["Sc", 0.8768, 0.6603, 0.4526], ["O", 0.9737, 0.2625, 0.3769], ["O", 0.0165, 0.8355, 0.8861], ["Sc", 0.0527, 0.4109, 0.7236], ["Sc", 0.589, 0.9033, 0.1007], ["O", 0.7482, 0.2266, 0.4992], ["O", 0.8402, 0.6683, 0.9427], ["Sc", 0.409, 0.3376, 0.0625], ["O", 0.1805, 0.8061, 0.431], ["O", 0.8954, 0.4904, 0.1069], ["O", 0.1005, 0.9777, 0.1846], ["O", 0.119, 0.4818, 0.5644], ["O", 0.8153, 0.1814, 0.1408], ["O", 0.1908, 0.2659, 0.4414], ["O", 0.2979, 0.1141, 0.2713], ["Sc", 0.3743, 0.2398, 0.39], ["Sc", 0.8384, 0.8524, 0.9224], ["O", 0.0591, 0.2199, 0.1401], ["O", 0.3648, 0.6164, 0.6087], ["Sc", 0.9636, 0.0724, 0.0831], ["O", 0.639, 0.3774, 0.6549], ["Sc", 0.4228, 0.0634, 0.8628], ["O", 0.5268, 0.2094, 0.7912], ["Sc", 0.2708, 0.0327, 0.108], ["Sc", 0.8882, 0.4834, 0.9245], ["Sc", 0.676, 0.1827, 0.6645], ["Al", 0.0603, 0.3959, 0.4347], ["O", 0.081, 0.5542, 0.8694], ["O", 0.4877, 0.8548, 0.4736], ["O", 0.7005, 0.4858, 0.8805], ["O", 0.3998, 0.9067, 0.1788], ["Sc", 0.7943, 0.8839, 0.3054], ["O", 0.2044, 0.6914, 0.1563], ["O", 0.6084, 0.0092, 0.6331], ["Sc", 0.3505, 0.7553, 0.0567], ["Sc", 0.7112, 0.1647, 0.3136], ["O", 0.0882, 0.015, 0.6982]]}, "structure_after_r2scan": {"lattice_angstrom": [[10.819, 0.27, 0.275], [0.27, 11.052, 0.052], [0.275, 0.052, 10.896]], "sites_fractional": [["Sc", 0.1151, 0.1517, 0.3106], ["O", 0.6567, 0.5807, 0.1049], ["O", 0.0046, 0.7257, 0.5804], ["Sc", 0.7243, 0.431, 0.4761], ["Sc", 0.8074, 0.6572, 0.1292], ["O", 0.7267, 0.3678, 0.2899], ["O", 0.9018, 0.4752, 0.4303], ["Sc", 0.2492, 0.5232, 0.2116], ["O", 0.7562, 0.8394, 0.4987], ["O", 0.0837, 0.0996, 0.9279], ["O", 0.7785, 0.8539, 0.1128], ["O", 0.3569, 0.0525, 0.5078], ["O", 0.2302, 0.4123, 0.0451], ["O", 0.5566, 0.675, 0.777], ["Sc", 0.432, 0.9551, 0.3565], ["Al", 0.6161, 0.3602, 0.8455], ["Sc", 0.7313, 0.6352, 0.7381], ["O", 0.0161, 0.2457, 0.638], ["Sc", 0.4118, 0.4864, 0.4812], ["Sc", 0.9091, 0.1432, 0.5026], ["O", 0.0967, 0.444, 0.281], ["Sc", 0.1325, 0.8271, 0.2734], ["Sc", 0.6157, 0.7225, 0.4387], ["Sc", 0.1708, 0.9254, 0.8294], ["O", 0.3232, 0.1467, 0.7307], ["O", 0.541, 0.1105, 0.3316], ["O", 0.7586, 0.2447, 0.8237], ["Sc", 0.5792, 0.4657, 0.2164], ["O", 0.9841, 0.3237, 0.8791], ["O", 0.2882, 0.5707, 0.3833], ["O", 0.1858, 0.7796, 0.698], ["O", 0.0763, 0.047, 0.4593], ["Sc", 0.6911, 0.1562, 0.9871], ["Sc", 0.4025, 0.3104, 0.7234], ["O", 0.4217, 0.3556, 0.253], ["Sc", 0.1443, 0.27, 0.9645], ["O", 0.7686, 0.6836, 0.3145], ["O", 0.8329, 0.0487, 0.3622], ["O", 0.2246, 0.3611, 0.791], ["Sc", 0.1953, 0.1476, 0.5955], ["Al", 0.7419, 0.9264, 0.6338], ["O", 0.597, 0.8631, 0.3046], ["Al", 0.4495, 0.9683, 0.6114], ["Sc", 0.1958, 0.6469, 0.5343], ["Sc", 0.9316, 0.378, 0.2294], ["Sc", 0.0876, 0.8889, 0.5602], ["O", 0.9685, 0.7925, 0.3356], ["Sc", 0.5394, 0.5937, 0.9543], ["O", 0.8337, 0.0564, 0.6549], ["O", 0.5678, 0.5378, 0.3956], ["Sc", 0.3941, 0.7319, 0.7235], ["Sc", 0.0082, 0.6965, 0.7746], ["Sc", 0.2622, 0.5116, 0.8917], ["Sc", 0.9432, 0.1521, 0.7976], ["O", 0.4215, 0.5371, 0.1034], ["O", 0.7236, 0.6087, 0.5548], ["O", 0.4109, 0.3152, 0.5363], ["O", 0.7823, 0.8209, 0.7496], ["O", 0.3859, 0.9173, 0.7519], ["O", 0.3255, 0.1799, 0.0031], ["O", 0.291, 0.9274, 0.9684], ["O", 0.3354, 0.6737, 0.8941], ["O", 0.5984, 0.3212, 0.0265], ["O", 0.8489, 0.0454, 0.9325], ["O", 0.5642, 0.0278, 0.0001], ["O", 0.5239, 0.7661, 0.0174], ["O", 0.4484, 0.4283, 0.8759], ["O", 0.9022, 0.5375, 0.7309], ["Sc", 0.8867, 0.6588, 0.4589], ["O", 0.9726, 0.2635, 0.3774], ["O", 0.0173, 0.8438, 0.8862], ["Sc", 0.0555, 0.4142, 0.7171], ["Sc", 0.5806, 0.8886, 0.1183], ["O", 0.7399, 0.2427, 0.4997], ["O", 0.8487, 0.6749, 0.9315], ["Sc", 0.4125, 0.337, 0.0573], ["O", 0.2078, 0.814, 0.4361], ["O", 0.9062, 0.499, 0.0995], ["O", 0.0981, 0.9933, 0.1846], ["O", 0.1147, 0.4826, 0.553], ["O", 0.7902, 0.1594, 0.1397], ["O", 0.195, 0.2639, 0.4381], ["O", 0.2975, 0.1068, 0.2748], ["Sc", 0.3869, 0.2223, 0.3798], ["Sc", 0.8359, 0.8613, 0.9228], ["O", 0.046, 0.2328, 0.1371], ["O", 0.3489, 0.5854, 0.6236], ["Sc", 0.9604, 0.0829, 0.0806], ["O", 0.604, 0.3692, 0.6742], ["Sc", 0.4244, 0.0627, 0.8687], ["O", 0.5329, 0.204, 0.8205], ["Sc", 0.273, 0.0368, 0.1115], ["Sc", 0.8788, 0.4855, 0.9189], ["Sc", 0.67, 0.19, 0.6702], ["Al", 0.0677, 0.3888, 0.4339], ["O", 0.0899, 0.5558, 0.8494], ["O", 0.4743, 0.8306, 0.5254], ["O", 0.6959, 0.495, 0.8716], ["O", 0.3799, 0.8956, 0.189], ["Sc", 0.7984, 0.8798, 0.3142], ["O", 0.2018, 0.697, 0.1606], ["O", 0.5982, 0.0161, 0.6442], ["Sc", 0.3409, 0.7662, 0.052], ["Sc", 0.7085, 0.1802, 0.3139], ["O", 0.0987, 0.0196, 0.6926]]}, "run_times": ["r²SCAN and HSE06 on the channel's crystal in our DFT code (8 atoms): 44 s on 16 vCPUs (Intel Xeon).", "melt and quench of the insulator on the channel with PET-MAD, 10 runs (234 atoms): 548 to 1,696 s each on 16 vCPUs (AMD EPYC, Intel Xeon).", "r²SCAN relaxation of the stack in our DFT code, 10 runs (234 atoms): 271 to 875 s each on 16 vCPUs (AMD EPYC, Intel Xeon).", "melt, quench and vibrations of the glass with PET-MAD, on its energy's gradient, 6 runs (105 atoms): 2,249 to 2,988 s each on 4 vCPUs (Intel Xeon).", "r²SCAN relaxation of the glass in our DFT code, 6 runs (105 atoms): 82 to 464 s each on 16 vCPUs (AMD EPYC, Intel Xeon).", "levels of the glass in our DFT code, once with HSE06 and twice with dielectric-dependent PBE0, 6 runs (105 atoms): 220 to 344 s each on 16 vCPUs (AMD EPYC)."]}